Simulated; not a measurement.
{"formula": "Co2CrIn", "space_group": "Fm-3m", "property": "magnetic moments under pressure", "method": {"name": "r²SCAN, from cells of slightly less and more volume with the shape and atoms relaxed, at 0 K", "program": "dft", "known_error": "In our tests of r²SCAN on three strongly magnetic metals, the net moment's fall with pressure was within 12% of the measured one in two of them, but three times too small in YFe₂, and in 29 crystals whose d ln m/d ln V was 1 or more, another meta-GGA found no magnetic order in half, and typically differed by a factor of two in the rest."}, "notes": ["The remaining notes are on the crystal's structure and ground state.", "r²SCAN puts the magnetic metals Cr, Fe and Co too low in energy beside many of their compounds, so one that has been made can seem unstable, most of all where that element is among its competing phases.", "r²SCAN can give a metal moments that are too large, or that the real one lacks, and can choose the wrong order."], "caution": "The crystal's structure or ground state is in some doubt; see the notes after the results.", "structure": {"cell": {"a": 6.023}, "sites": [["Co", "8c", 0.25, 0.25, 0.25], ["Cr", "4a", 0, 0, 0], ["In", "4b", 0.5, 0.5, 0.5]], "relaxed_in": "r²SCAN", "starting_structure": "a calculated one from the Materials Project"}, "values": {"log_moment_slope_with_log_volume": 1.25, "hydrostatic_bulk_modulus_GPa": 127}, "ground_state": {"method": "r²SCAN", "program": "dft", "energy_above_hull_meV_per_atom": 209, "magnetic_order": "antiferromagnetic"}, "notes_on_the_results": {"notes": ["With 2% less and more volume (steps of 0.02 in ln V), and the shape and atoms relaxed, in the same magnetic order, the pressure changes by +2.75 and −2.35 GPa, which is a bulk modulus of 127 GPa.", "The integral of the spin density's size, which is 1.47 μB per atom, changes by −2.38% when squeezed and by +2.64% when stretched, so d ln m/d ln V is 1.25.", "The remaining notes are on the crystal's structure and ground state.", "In its magnetic order, a distortion strains the crystal by up to 1.0% and shifts atoms by up to 0.04 Å, which is averaged out in the structure that is given."]}, "run_times": {"this_property": ["r²SCAN relaxation in a fixed cell, 5 runs (8 atoms, 864 k-points, spin-polarised): from 9 s (1 step) to 17 s (3 steps) on 16 vCPUs (AMD EPYC), summing to 63 s."]}}